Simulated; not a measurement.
{"formula": "Ti3AlC4", "space_group": "Pm-3m", "property": "dilute substitutional solute", "of": {"solute": "O", "on_the_site_of": "C"}, "method": {"name": "r²SCAN supercell, relaxed in a fixed cell and corrected for its strain", "program": "dft", "known_error": "In pure non-magnetic metals, plain r²SCAN missed 22 measured heats of solution by 0.13 eV on average and up to 0.5, 32 changes of volume by 0.6 Å³ and up to 3.8, with transition metals' the worst, and 18 bindings with a vacancy by 0.07 eV and up to 0.2, and all three heats at saturation were 0.3 to 0.7 eV too high; no compound was checked."}, "notes": ["One atom of O took the place of one of C in a supercell of 72 atoms that repeats every 9.6 Å, and the atoms were relaxed in the fixed cell. Each of two unlike sites was calculated.", "No site between the atoms was calculated. Each relaxation kept its starting symmetry, so a lower form with less would have been missed. Zero-point motion and the entropy of vibrations are left out.", "An element's sites are numbered in the order in which the structure lists them."], "structure": {"cell": {"a": 4.314}, "sites": [["Ti", "3c", 0, 0.5, 0.5], ["Al", "1a", 0, 0, 0], ["C", "1b", 0.5, 0.5, 0.5], ["C", "3d", 0.5, 0, 0]], "relaxed_in": "r²SCAN", "starting_structure": "an ordered model of a disordered alloy, made by putting other elements into a structure from the Materials Project or the Crystallography Open Database and relaxing it with the learned potential PET-OMat"}, "values": {"replaces": "C", "site": ["C", "3d", 0.5, 0, 0], "heat_of_solution_from_its_element_eV": -6.49, "chemical_potential_of_the_replaced_atom_for_that_heat_from_its_element_eV": 0.0, "heat_of_solution_at_saturation_eV": -1.23, "change_of_volume_Å3_per_solute_atom": -1.9, "strongest_binding_with_a_neighbouring_vacancy_that_is_not_rare_at_that_chemical_potential_eV": -0.34, "that_vacancy_is_of": "C"}, "ground_state": {"method": "r²SCAN", "program": "dft", "energy_above_hull_meV_per_atom": 233, "magnetic_order": "none"}, "notes_on_the_results": {"notes": ["Its heat of solution on C2 is −6.49 eV, counted from O₂ molecules, so dissolving it gives off heat. That is for the growth of the host that favours the solute most, with a chemical potential, counted from the element at 0 K, of 0.00 eV for C, in equilibrium with solid Al₄C₃ from the Materials Project and solid TiC from the Materials Project. It would be −5.10 eV on C1. At saturation the heat on C2 is −1.23 eV, with chemical potentials, counted from the elements at 0 K, of −5.26 eV for O and 0.00 eV for C, in equilibrium with solid Al₄C₃ from the Materials Project, solid TiC from the Materials Project and solid Al₄CO₄ from the Materials Project. With little or no cost even then, it may dissolve far beyond the dilute limit, or form a compound that isn't listed. The other elements' sites weren't calculated, and may be cheaper. The host lies 233 meV per atom above its competing phases, which set the chemical potentials. Its own atoms' are on average that much higher, and one element's may be several times that, which would shift the heats.", "Relaxing moves the nearest atoms: 4 Ti by 0.04 Å outwards on average; 2 Al by 0.08 Å outwards on average. By the cell's stress and the host's bulk modulus, each atom of O would shrink the crystal by 1.9 Å³, or 19% of a mean atom's volume. No moment was put on the solute.", "Its binding energy with a vacancy of C2 at 3.05 Å is −0.34 eV, so they repel. There the O, which is on C2, moves 0.05 Å away from the empty site. With other neighbours it is 0.63 eV for Ti at 2.16 Å, 0.28 eV for Al at 2.16 Å and 0.00 eV for C1 at 3.05 Å. Each is counted from the solute and the vacancy in cells of their own, with every cell corrected for its strain. A lone vacancy takes −1.74 eV on C2, 1.42 eV on C1, 5.60 eV on Al and 7.38 eV on Ti, in the growth for which the heat of solution is given. A kind that takes over 0.3 eV more than the cheapest is rare, and its binding doesn't count."]}, "run_times": {"this_property": ["Choice of a supercell: 2 s on 16 vCPUs (AMD EPYC).", "r²SCAN single point, 23 runs: from 17 s (8 atoms, 1,944 k-points) to 5.6 min (71 atoms, 6×6×6 k-mesh) on 16 vCPUs, summing to 47 min.", "r²SCAN relaxation in a fixed cell, 20 runs (3×3×3 k-mesh): from 18 s (71 atoms, 6 steps) to 1.8 min (71 atoms, 9 steps) on 16 vCPUs (AMD EPYC), summing to 16 min.", "Together these used 17 vCPU-hours.", "Its runs, timed or not, include those on the perfect crystal, but not any shared ones behind its elements' energies and its competing phases."]}}